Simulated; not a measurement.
{"formula": "RbIn2NpI6", "space_group": "R3", "property": "relaxed structure and formation energy", "method": {"name": "r²SCAN+rVV10", "program": "dft", "known_error": "On compounds of Pa to Cm in our tests, with or without rVV10, it missed over 50 measured formation enthalpies by 0.07 to 0.08 eV per atom and 147 volumes by 2.2% on average."}, "notes": ["A learned potential took the relaxation's first steps, and DFT finished it. No distortion of lower symmetry was looked for, except any that an order of spins or orbitals brings, so the crystal may be unstable against one.", "The values with spin–orbit coupling rest on a further run, with no atom moved and the spins started along c. All the others leave it out. With Pa to Cm we haven't tested the coupling's effect on the formation energy against measurement, and it can differ much between functionals and between programs.", "The hull is built from a list of measured and predicted phases of these elements, in the same method. Most of those were relaxed by a learned potential and then loosely by DFT, which in a few left the potential's cell as it was.", "In our tests the cohesive energies of Th to Cm missed by up to 1 eV per atom.", "A label such as In1 counts that element's sites, in the structure's order.", "The formation energy is relative to bcc Rb, fcc In, α-Np and solid I₂.", "Our list of phases has no other structure of this formula, so none was compared.", "A partly filled 5f shell has several states in r²SCAN, and a calculation can end in one that is up to 0.1 eV per atom above the lowest, with another gap and another ranking of the magnetic orders.", "The moments on neptunium are the spins alone, without the orbital moment, which opposes the spin and is usually as large or larger. The real moments on neptunium, and their order, may be quite different, or they may vanish.", "Neptunium has no stable isotope, so this crystal is radioactive.", "r²SCAN+rVV10 can choose the wrong magnetic order, or give one to a crystal that really has none."], "caution": "Some of these results are doubtful; see the notes after them.", "values": {"formation_energy_eV_per_atom": -1.06, "energy_above_hull_meV_per_atom": 70, "cohesive_energy_eV_per_atom": 3.04, "band_gap_eV": 1.69, "gap_is_direct": false, "least_direct_gap_eV": 1.71, "density_g_per_cm3": 4.65, "volume_Å3_per_atom": 46.95, "magnetic_order": "ferromagnetic", "kind_of_order_is_decided_in_this_method": false, "net_moment_μB_per_formula_unit": 4.0, "formation_energy_with_spin_orbit_eV_per_atom": -1.021, "band_gap_with_spin_orbit_eV": 1.76, "dimensions_of_bonding": 3, "is_polar": true, "nearest_neighbours_Å": {"Np–I": 3.1, "In–I": 3.39, "Rb–I": 3.55}, "neighbours": {"Rb": "6 I (3 at 3.55 and 3 at 3.68 Å) [RbI₆ octahedron, angles 79 to 110°]", "In1": "6 I (3 at 3.39 and 3 at 3.47 Å) [InI₆ octahedron, angles 76 to 99°]", "In2": "6 I (3 at 3.41 and 3 at 3.50 Å) [InI₆ octahedron, angles 76 to 110°]", "Np": "6 I (3 at 3.10 and 3 at 3.15 Å) [NpI₆ octahedron, angles 84 to 100°]", "I1": "1 Np at 3.10 Å, 2 In at 3.47 and 3.50 Å and 1 Rb at 3.68 Å", "I2": "1 Np at 3.15 Å, 2 In at 3.39 and 3.41 Å and 1 Rb at 3.55 Å"}, "lowest_mixture_of_other_formulas": [{"formula": "InI", "space_group": "Cmcm", "share_of_atoms": 0.4, "formation_energy_eV_per_atom": -0.522, "structure_is_from": "the Materials Project"}, {"formula": "Rb2NpI5", "space_group": "Pnma", "share_of_atoms": 0.4, "formation_energy_eV_per_atom": -1.606, "structure_is_from": "Alexandria"}, {"formula": "NpI3", "space_group": "P6_3/m", "share_of_atoms": 0.2, "formation_energy_eV_per_atom": -1.396, "structure_is_by_analogy": true}], "energy_above_that_mixture_meV_per_atom": 70}, "structure": {"cell": {"a": 8.648, "c": 21.748}, "sites": [["Rb", "3a", 0, 0, 0], ["In", "3a", 0, 0, 0.203], ["In", "3a", 0, 0, 0.724], ["Np", "3a", 0, 0, 0.5216], ["I", "9b", 0.0577, 0.3493, 0.1093], ["I", "9b", 0.0721, 0.7015, 0.2806]], "relaxed_in": "r²SCAN+rVV10", "before_relaxation": {"source": "a calculated one from the Alexandria database", "space_group": "R3", "cell": {"a": 8.676, "c": 23.215}, "sites": [["Rb", "3a", 0, 0, 0], ["In", "3a", 0, 0, 0.1932], ["In", "3a", 0, 0, 0.7043], ["Np", "3a", 0, 0, 0.5122], ["I", "9b", 0.0476, 0.3546, 0.1054], ["I", "9b", 0.0649, 0.6894, 0.265]]}}, "notes_on_the_results": {"notes": ["The crystal's relaxation moved far from the starting structure.", "Through its 6 I, In1 shares edges with 3 Np, and corners with 6 In (In–I–In 116 to 143°). Through its 6 I, In2 shares a face with 1 Np, and corners with 6 In (In–I–In 116 to 143°) and 3 Np. Through its 6 I, Np shares a face with 1 In, edges with 3 In, and corners with 3 In. That count leaves out Rb.", "The magnetic order is undecided, since the lowest states are too close to rank with confidence.", "The gap depends on the order: in r²SCAN+rVV10 and on the same k-points, another state, with opposed spins and no net moment, has a gap that is 0.06 eV wider.", "The band gap is indirect, from Γ to the zone-boundary point k = (0, 0, 1.5). Both edges of the gap belong to the majority spin. The least direct gap within one spin lies at Γ. r²SCAN puts the filled 5f levels of neptunium too high and the empty ones too low, so the real gap may be much wider than r²SCAN's, as it was by 1.5 to 2 eV in our tests of three dioxides. Here k is in the reciprocal axes of the conventional cell."]}, "run_times": {"relaxation_and_ground_state": ["The learned potential PET-OMat, first guess at the structure, which DFT may not use (10 atoms): 9 s on 4 vCPUs (AMD EPYC).", "r²SCAN+rVV10 single point, 3 runs (10 atoms, spin-polarised): from 60 s (16 k-points, light settings) to 2.6 min (25 k-points) on 4 vCPUs (Intel Xeon), summing to 4.9 min.", "r²SCAN+rVV10 single point, 5 runs (spin-polarised, light settings): from 46 s (20 atoms, 16 k-points) to 4.6 min (40 atoms, 16 k-points) on 16 vCPUs (Intel Xeon), summing to 8.6 min.", "r²SCAN+rVV10 relaxation, 4 runs (spin-polarised): from 3.5 min (10 atoms, 98 k-points, 2 steps) to 9.7 min (20 atoms, 128 k-points, 2 steps) on 16 vCPUs (Intel Xeon), summing to 28 min.", "r²SCAN+rVV10 relaxation (40 atoms, 64 k-points, spin-polarised, 2 steps): 35 min on 32 vCPUs (Intel Xeon).", "r²SCAN+rVV10 single point with band energies, 2 runs (10 atoms, 256 k-points, spin-polarised): 3.6 min (bands at 22 k-points) and 5.9 min (bands at 45 k-points) on 16 vCPUs (Intel Xeon).", "r²SCAN+rVV10 single point with band energies (10 atoms, 16 k-points, bands at 11 k-points, spin-polarised): 2.6 min on 4 vCPUs (Intel Xeon).", "r²SCAN+rVV10+SOC single point with band energies (10 atoms, 16 k-points, bands at 11 k-points): 2.7 min on 16 vCPUs (Intel Xeon).", "Together these used 32 vCPU-hours."]}}